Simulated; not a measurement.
{"formula": "Ba2CrO4", "space_group": "P2_1/c", "property": "altermagnetism and spin splitting", "method": {"name": "r²SCAN+U (U = 1 eV on Cr)", "program": "dft", "known_error": "Its classing of a given order agreed with a second analysis for all 137 antiferromagnets in our tests, so it is as sure as the calculated order and structure."}, "notes": ["These values belong to the calculated collinear order, which may well not be the real one, and another order would have others.", "The remaining notes are on the crystal's structure and ground state.", "In our tests on oxides, the gap in r²SCAN with a U missed measured ones by 0.5 eV on average, and was about as often too wide as too narrow.", "r²SCAN+U can choose the wrong magnetic order, or give one to a crystal that really has none."], "caution": "The crystal's structure or ground state is in some doubt; see the notes after the results.", "structure": {"cell": {"a": 5.973, "b": 7.636, "c": 11.802, "beta": 117.62}, "sites": [["Ba", "4e", 0.0358, -0.0024, 0.3036], ["Ba", "4e", 0.3156, 0.6533, 0.5742], ["Cr", "4e", 0.3367, 0.2184, 0.5803], ["O", "4e", 0.1476, 0.178, 0.1403], ["O", "4e", 0.2199, 0.1848, 0.9246], ["O", "4e", 0.2993, 0.5089, 0.0758], ["O", "4e", 0.3451, 0.7169, 0.3346]], "relaxed_in": "r²SCAN+U (U = 1 eV on Cr)", "starting_structure": "a guess, made by putting other elements into another crystal's structure, and relaxing or resizing it with learned potentials"}, "values": {"is_altermagnet": false, "largest_spin_moment_within_a_sphere_μB": 1.48, "best_other_order_less_best_altermagnet_meV_per_magnetic_atom": -0.5}, "ground_state": {"method": "r²SCAN+U", "program": "dft", "energy_above_hull_meV_per_atom": 0, "magnetic_order": "antiferromagnetic", "kind_of_order_is_decided_in_this_method": false}, "notes_on_the_results": {"notes": ["In the calculated order, spins are opposed in all of the Cr–Cr pairs at 4.69 Å and in all at 4.88 Å. The real crystal's pattern can be another.", "It isn't an altermagnet, since an inversion takes one spin's atoms to the other's, which makes the two spins' bands the same at every k-point. Of the orders that were searched, the best altermagnet lies 0.5 meV per Cr higher. That compares the best order of each sort on the structure and k-points of the search's rougher runs, and so leaves out what each gains by relaxing.", "The remaining notes are on the crystal's structure and ground state.", "The magnetic order is undecided, since the lowest states are too close to rank with confidence.", "The gap depends on the order: in r²SCAN+U and on the same k-points, another state, with a net moment of 1.0 μB per formula unit, has a gap that is 0.12 eV narrower."]}}